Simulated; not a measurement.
{"formula": "Ba2TiTaO6", "space_group": "Immm", "property": "electric field gradients and quadrupole couplings", "method": {"name": "r²SCAN+U (U = 1.4 eV on Ti)", "program": "dft", "known_error": "In our tests on 74 crystals, none a known magnet or with a U, 83 quadrupole couplings lay typically 10% from the measured ones, but small ones can be far off, and in four salts with nearly degenerate d orbitals Fe's Mössbauer splittings were mostly 1.6 to 3 times too large."}, "notes": ["The gradients are for atoms at rest. Vzz is the tensor's principal value of largest size. A coupling is the size of eQVzz/h, for the isotope's tabulated quadrupole moment Q (Stone, IAEA, INDC(NDS)-0833, 2021). A site's number counts its element's sites in the structure's order.", "Spin–orbit coupling is left out, which can move the gradients at and beside Ta. In our tests it moved some heavy elements' by next to nothing, and Bi's in Bi₂Se₃ by over half.", "The gradients are those of the magnetic state, whose order, uneven filling of the orbitals or slight distortion can give a site a gradient or an asymmetry that the structure's symmetry forbids. Where it makes a site's atoms differ, the largest is given. An NQR line leaves out the hyperfine field of that order, which would split it.", "The remaining notes are on the crystal's structure and ground state.", "r²SCAN+U can choose the wrong magnetic order, or give one to a crystal that really has none.", "A U can give moments to a compound with one d electron that really has none, as it does the metal SrVO₃, and VO₂, whose ions really pair.", "With a U, an order of the d orbitals can distort a crystal far more than it really does."], "caution": "The crystal's structure or ground state is in some doubt; see the notes after the results.", "values": {"sites": {"Ba": {"Vzz_1e21_V_per_m2": -1.5, "asymmetry": 0.29, "isotope": "137Ba", "quadrupole_coupling_size_MHz": 8.58, "highest_NQR_line_MHz": 4.35}, "Ti": {"Vzz_1e21_V_per_m2": 7.42, "asymmetry": 0.34, "Vzz_axis": "along b", "isotope": "49Ti", "quadrupole_coupling_size_MHz": 44.3, "highest_NQR_line_MHz": 9.38}, "Ta": {"Vzz_1e21_V_per_m2": -3.85, "asymmetry": 0.4, "isotope": "181Ta", "quadrupole_coupling_size_MHz": 295, "highest_NQR_line_MHz": 62.1}, "O1": {"Vzz_1e21_V_per_m2": 1.83, "asymmetry": 0.58, "isotope": "17O", "quadrupole_coupling_size_MHz": 1.14, "highest_NQR_line_MHz": 0.322}, "O2": {"Vzz_1e21_V_per_m2": 1.74, "asymmetry": 0.37, "isotope": "17O", "quadrupole_coupling_size_MHz": 1.07, "highest_NQR_line_MHz": 0.314}}}, "structure": {"cell": {"a": 5.701, "b": 5.788, "c": 8.22}, "sites": [["Ba", "4i", 0, 0, 0.2483], ["Ti", "2b", 0, 0.5, 0.5], ["Ta", "2d", 0.5, 0, 0.5], ["O", "4j", 0.5, 0, 0.2569], ["O", "8n", 0.2481, 0.255, 0]], "relaxed_in": "r²SCAN+U (U = 1.4 eV on Ti)", "starting_structure": "a calculated one from the Open Quantum Materials Database"}, "ground_state": {"method": "r²SCAN+U", "program": "dft", "energy_above_hull_meV_per_atom": 0, "magnetic_order": "antiferromagnetic"}, "notes_on_the_results": {"notes": ["The remaining notes are on the crystal's structure and ground state.", "The crystal's relaxation began in space group Fm-3m with 10 atoms in the primitive cell, and didn't keep that symmetry.", "Against the structure on which the magnetic orders were first compared, the lowest one's relaxation strains the crystal by up to 1.1%.", "The electrons with a U may settle in several states, and this is the lowest that a search found in this cell."]}, "run_times": {"this_property": ["r²SCAN+U single point with electric field gradients (20 atoms, 150 k-points, spin-polarised): 28 s on 16 vCPUs (AMD EPYC)."]}}